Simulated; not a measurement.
{"material": "amorphous HfAl₂O₅", "defect": "Ru in place of Al", "method": "These results are calculated by density functional theory, in the hybrid HSE06 unless a key names another functional. The film is modelled by 6 periodic cells, with no surface, which were chosen from 8 for a low energy and a wide gap. First the learned potential PET-MAD-S 1.6 quenched them from the melt at about 70 K/ps, with springs to keep hot anions from pairing. r²SCAN then aged each by keeping whichever of over 100 local disturbances lowered it, and r²SCAN+rVV10 relaxed it to zero stress. Plain r²SCAN then relaxed its atoms once more. Each site is a random Al atom of a cell. The film only relaxes about the defect, and isn't melted or annealed with it, so an impurity that was there during growth may be bonded otherwise. Our plane-wave PAW DFT code relaxed each charge at fixed volume and spin, first in r²SCAN (500 eV) from distorted starts and from the neighbouring charges' structures, and then in HSE06 (450 eV) from the best of those, at the k-point (¼, ¼, ¼), with Γ too for the band edges. Spin–orbit coupling and zero-point motion are left out. Charged cells have Kumagai and Oba's correction, and vertical levels that of Gake et al., both in our own code, with the film's dielectric constants from perturbation theory in r²SCAN, at Γ in one to three of its cells.", "known_error": "In our tests, mostly on vacancies, H and main-group guests in oxides and nitrides, a site's thermodynamic level in HSE06 moved by 0.05 eV in VASP at the same structures (root mean square), by 0.2 in a cell four times as large, and by 0.2 with 60% more starts, which moved a mean of six sites by 0.1. Most hardly moved, and a few by 1 eV or more. Those starts moved HSE06's vertical levels by 0.4 eV, and formation energies in both HSE06 and r²SCAN by 0.2, apart from two sites in Si₃N₄. Where we compared them, HSE06's gaps of such cells lay from about 1.5 eV under measured ones (SiO₂ and AlN) to about 1 over (Nb₂O₅), so whether a level near an edge is in a real film's gap isn't settled.", "check_against_measurements": "In HSE06, eleven vertical levels in amorphous oxides were 0.9 eV from measured absorption, photoemission and detrapping energies (root mean square), which misses our bar of 0.6, though an absorption also has the attraction that these leave out. The error in a change was 1.2 eV, against 2.1 for predicting none. HSE06's thermodynamic levels in two silicate glasses failed against redox potentials in melts: under 80% of pairs were in order, and changes were worse than predicting none. A melt compensates each charge and these cells don't, and the errors follow the defect's charge, by about 1 eV for each unit.", "definitions": "A level is the Fermi level at which two relaxed charges are equal in energy, whatever barrier lies between them. A vertical level keeps the atoms of its first charge, and has no attraction between electron and hole. Each method's edges are its own highest filled and lowest empty levels of the same cell with nothing added. They can be tail states, and they and the film's own traps can lie on the miscoordinated atoms that a fast quench leaves. U is the level at which a charge gains an electron less that at which it loses one. It is given only at sites where every carrier is on or beside the defect, and the spin on the Ru changes in both steps with no bond between anions made or broken, so its mean needn't be the difference of the mean levels. A carrier counts as spread if under about half of it lies in a sphere of 15 atoms' volume. So small a cell can't hold a shallow, hydrogen-like state. A state with no unpaired electron is spin-restricted. Each method has its own state of each charge, which is the lowest that it found, except that one with a spread carrier has to be 0.7 eV lower to count, and one with a carrier trapped elsewhere 0.5 eV. Charges that weren't tried can be lower, as the film itself can trap further carriers. A bond is any contact within 0.45 Å of the covalent radii's sum that no third atom bridges at over 80°. Formation energies have the Fermi level at the method's own valence edge, and exchange atoms with hcp Ru and fcc Al. They leave out what the glass itself gained, where undoing the defect shows a gain. If the Ru held all the change, its formal valence would be the charge plus 3. An atom's spin or share is that in its Voronoi cell.", "charges_tried": ["+3", "+2", "+1", "0", "−1"], "site": "4 of 6", "place_angstrom": [2.04, 9.38, 3.43], "bonds_of_the_Al_that_was_there_in_r2scan": "O at 1.74, O at 1.75, O at 1.77, O at 1.82 Å", "the_host_cells_atoms_by_number_of_bonds_in_r2scan": {"Al": {"4": 11, "5": 14, "6": 3}, "Hf": {"5": 1, "6": 5, "7": 7, "8": 1}, "O": {"3": 56, "4": 14}}, "structure_before_relaxing_made_from_the_r2scan_host": {"lattice_angstrom": [[10.934, -0.14, -0.253], [-0.141, 10.723, 0.307], [-0.256, 0.307, 10.741]], "positions_angstrom": {"Al1": [0.9, 2.64, 5.91], "Al2": [6.84, 1.38, 4.79], "Al3": [3.0, 7.56, 7.32], "Al4": [10.13, 5.94, 3.9], "Al5": [8.46, 6.09, 8.1], "Al6": [3.9, 10.09, 0.85], "Al7": [1.89, 6.0, 2.63], "Al8": [7.35, 5.9, 5.12], "Al9": [3.39, 3.3, 1.44], "Al10": [8.33, 7.01, 1.86], "Al11": [5.08, 3.22, 9.23], "Al12": [4.95, 5.26, 10.71], "Al13": [5.94, 6.22, 2.27], "Al14": [8.97, 0.22, 1.01], "Al15": [9.82, 8.04, 5.86], "Al16": [10.55, 1.04, 7.69], "Al17": [1.89, 9.73, 9.58], "Al18": [10.2, 8.96, 8.16], "Al19": [4.28, 7.53, 0.59], "Al20": [4.8, 0.83, 2.6], "Al21": [3.01, 4.69, 5.43], "Al22": [5.06, 3.91, 3.64], "Al23": [5.84, 6.25, 7.98], "Al24": [6.7, 0.94, -0.03], "Al25": [0.56, 5.75, 6.93], "Al26": [4.24, 2.04, 6.36], "Al27": [8.37, 3.32, 3.87], "Hf28": [4.0, 7.22, 4.4], "Hf29": [5.2, 9.39, 6.72], "Hf30": [0.33, 3.38, 2.32], "Hf31": [2.12, 2.41, 9.11], "Hf32": [7.44, 0.82, 7.65], "Hf33": [1.56, 6.05, 10.22], "Hf34": [10.25, 0.5, 3.95], "Hf35": [8.27, 3.82, 0.59], "Hf36": [10.69, 8.16, 0.79], "Hf37": [6.69, 8.68, 10.14], "Hf38": [0.94, 0.61, 0.81], "Hf39": [10.09, 3.58, 8.93], "Hf40": [7.44, 9.19, 4.22], "Hf41": [1.86, 10.45, 6.56], "O42": [3.47, 10.21, 2.67], "O43": [1.66, 6.58, 8.1], "O44": [9.22, 10.41, 8.23], "O45": [0.13, 1.85, 9.86], "O46": [1.21, 11.11, 8.51], "O47": [4.93, 4.64, 1.82], "O48": [6.63, 3.05, 3.89], "O49": [6.11, 0.31, 3.58], "O50": [8.25, 7.4, 5.01], "O51": [1.39, 4.44, 6.02], "O52": [7.1, 5.65, 6.84], "O53": [1.16, 10.37, 4.58], "O54": [1.91, 2.19, 1.54], "O55": [6.97, 10.4, 6.09], "O56": [7.01, 7.81, 2.64], "O57": [2.44, 1.8, 5.98], "O58": [3.19, 5.27, 3.77], "O59": [5.22, 0.73, 0.87], "O60": [6.11, 3.84, 10.69], "O61": [9.22, 3.45, 2.39], "O62": [10.06, 10.07, 0.39], "O63": [6.19, 1.78, 9.06], "O64": [8.75, 7.68, 0.3], "O65": [9.27, 7.61, 7.56], "O66": [0.29, 8.8, 9.83], "O67": [1.02, 6.71, 1.07], "O68": [3.43, 6.35, 10.47], "O69": [-0.01, 1.0, 6.14], "O70": [8.74, 4.92, 4.53], "O71": [2.76, 9.15, 8.17], "O72": [6.19, 1.91, 6.39], "O73": [0.29, 9.06, 6.97], "O74": [4.41, 7.23, 2.35], "O75": [7.53, 10.19, 0.2], "O76": [0.53, 2.8, 7.7], "O77": [6.3, 9.81, 8.47], "O78": [2.5, 0.6, 10.35], "O79": [4.18, 0.24, 6.24], "O80": [8.42, 4.79, 9.39], "O81": [3.49, 6.19, 6.14], "O82": [5.21, 9.02, 0.2], "O83": [3.61, 3.36, 10.44], "O84": [7.11, 7.07, 8.9], "O85": [5.04, 4.98, 8.83], "O86": [10.49, 1.15, 1.88], "O87": [10.36, 3.62, 0.23], "O88": [-0.1, 6.77, 5.61], "O89": [3.15, 8.67, 5.77], "O90": [0.32, 2.59, 4.22], "O91": [8.98, 2.14, 7.96], "O92": [8.61, 1.71, 4.59], "O93": [10.08, 5.15, 7.61], "O94": [7.62, 5.42, 1.79], "O95": [0.99, 9.52, 2.05], "O96": [8.11, 1.76, 0.65], "O97": [5.64, 8.34, 5.02], "O98": [4.2, 2.47, 2.83], "O99": [4.32, 3.54, 5.32], "O100": [2.15, 4.62, 1.44], "O101": [9.31, 9.54, 5.07], "O102": [4.77, 7.62, 7.74], "O103": [9.88, 7.18, 2.62], "O104": [5.92, 6.62, 0.36], "O105": [5.86, 5.68, 4.08], "O106": [2.15, 7.62, 3.52], "O107": [1.23, 4.25, 9.55], "O108": [3.85, 2.57, 8.04], "O109": [8.52, 10.3, 2.91], "O110": [0.46, 5.19, 3.32], "O111": [2.63, 8.92, 11.02], "Ru112": [2.04, 9.38, 3.43]}}, "gap_in_hse06_ev": 5.54, "gap_in_r2scan_ev": 4.41, "levels": [{"charges": "+3/+2", "above_valence_edge_in_hse06_ev": 0.27, "below_conduction_edge_in_hse06_ev": 5.26, "above_valence_edge_in_r2scan_ev": -0.14}, {"charges": "+2/+1", "above_valence_edge_in_hse06_ev": 1.02, "below_conduction_edge_in_hse06_ev": 4.52, "above_valence_edge_in_r2scan_ev": 0.4}, {"charges": "+1/0", "above_valence_edge_in_hse06_ev": 2.31, "below_conduction_edge_in_hse06_ev": 3.22, "above_valence_edge_in_r2scan_ev": 1.57}, {"charges": "0/−1", "above_valence_edge_in_hse06_ev": 3.26, "below_conduction_edge_in_hse06_ev": 2.28, "above_valence_edge_in_r2scan_ev": 2.54}], "vertical_levels": [{"from_charge": "+3", "to_charge": "+2", "above_valence_edge_in_hse06_ev": 1.31, "below_conduction_edge_in_hse06_ev": 4.22}, {"from_charge": "+2", "to_charge": "+3", "above_valence_edge_in_hse06_ev": -0.7, "below_conduction_edge_in_hse06_ev": 6.24, "notes_on_hse06": ["Here it lies within the valence band."]}, {"from_charge": "+2", "to_charge": "+1", "above_valence_edge_in_hse06_ev": 2.22, "below_conduction_edge_in_hse06_ev": 3.31}, {"from_charge": "+1", "to_charge": "+2", "above_valence_edge_in_hse06_ev": -0.06, "below_conduction_edge_in_hse06_ev": 5.59, "notes_on_hse06": ["Here it lies within the valence band."]}, {"from_charge": "+1", "to_charge": "0", "above_valence_edge_in_hse06_ev": 3.86, "below_conduction_edge_in_hse06_ev": 1.68}, {"from_charge": "0", "to_charge": "+1", "above_valence_edge_in_hse06_ev": 0.78, "below_conduction_edge_in_hse06_ev": 4.75}, {"from_charge": "0", "to_charge": "−1", "above_valence_edge_in_hse06_ev": 4.31, "below_conduction_edge_in_hse06_ev": 1.23}, {"from_charge": "−1", "to_charge": "0", "above_valence_edge_in_hse06_ev": 2.22, "below_conduction_edge_in_hse06_ev": 3.32}], "u_by_charge_in_hse06_ev": {"+2": 0.74, "+1": 1.29, "0": 0.95}, "states_in_hse06": [{"charge": "+3", "unpaired_electrons": 2, "carriers": "on or beside the defect", "lowest_of_the_charges_tried_at_fermi_levels": "below 0.27 eV", "formation_energy_in_r2scan_ev": 5.25, "correction_included_in_hse06_ev": 1.76, "bonds_of_the_added_Ru": "O at 1.74, O at 1.79, O at 1.84, O at 1.86, O at 1.88 Å", "atoms_with_most_spin": [{"atom": "Ru112", "spin": 1.18}, {"atom": "O89", "spin": 0.35, "from_the_added_atom_angstrom": 1.9, "bonds": "Ru at 1.88, Hf at 2.25, Hf at 2.42, Hf at 2.75 Å"}, {"atom": "O95", "spin": 0.22, "from_the_added_atom_angstrom": 1.9, "bonds": "Ru at 1.86, Hf at 2.09, Hf at 2.12 Å"}], "other_minima": [{"uncorrected_energy_over_this_in_hse06_ev": 0.48, "unpaired_electrons": 0}], "unpaired_electrons_tried_in_either_method": [0, 2], "starts": {"HSE06": 2, "r²SCAN": 18}, "largest_force_ev_per_angstrom": 0.037, "relaxed_positions_of_atoms_that_moved_over_0.15_angstrom": {"Al3": [3.05, 7.32, 7.62], "Al6": [3.95, 10.13, 0.69], "Hf28": [4.16, 7.21, 4.36], "Hf29": [5.29, 9.43, 6.85], "Hf33": [1.55, 5.91, 10.29], "Hf34": [10.04, 0.64, 3.97], "O43": [1.64, 6.45, 8.21], "O62": [10.07, 9.98, 0.57], "O71": [2.71, 9.01, 8.04], "O79": [4.16, 0.19, 6.46], "O81": [3.29, 6.41, 6.08], "O89": [3.17, 9.07, 5.14], "O92": [8.54, 1.81, 4.68], "O95": [1.14, 9.45, 2.03], "O109": [8.36, 10.48, 2.98], "Ru112": [2.2, 9.38, 3.55]}}, {"charge": "+2", "unpaired_electrons": 1, "carriers": "on or beside the defect", "lowest_of_the_charges_tried_at_fermi_levels": "above 0.27 eV and below 1.02 eV", "formation_energy_in_r2scan_ev": 5.11, "correction_included_in_hse06_ev": 0.91, "bonds_of_the_added_Ru": "O at 1.73, O at 1.80, O at 1.89, O at 1.89, O at 2.05 Å", "atoms_with_most_spin": [{"atom": "Ru112", "spin": 0.68}, {"atom": "O53", "spin": 0.11, "from_the_added_atom_angstrom": 1.7, "bonds": "Ru at 1.73, Hf at 2.23, Hf at 2.40 Å"}], "other_minima": [{"uncorrected_energy_over_this_in_hse06_ev": 0.27, "unpaired_electrons": 3}], "unpaired_electrons_tried_in_either_method": [1, 3], "starts": {"HSE06": 2, "r²SCAN": 20}, "largest_force_ev_per_angstrom": 0.026, "relaxed_positions_of_atoms_that_moved_over_0.15_angstrom": {"Al3": [3.03, 7.34, 7.58], "Hf34": [10.05, 0.63, 3.96], "O43": [1.63, 6.46, 8.2], "O62": [10.07, 10.01, 0.54], "O71": [2.71, 9.02, 8.07], "O79": [4.17, 0.23, 6.51], "O81": [3.32, 6.34, 6.11], "O89": [3.22, 8.99, 5.3], "O97": [5.71, 8.27, 5.13], "O109": [8.37, 10.46, 2.96], "Ru112": [2.17, 9.38, 3.58]}}, {"charge": "+1", "unpaired_electrons": 0, "carriers": "on or beside the defect", "lowest_of_the_charges_tried_at_fermi_levels": "above 1.02 eV and below 2.31 eV", "formation_energy_in_r2scan_ev": 5.51, "correction_included_in_hse06_ev": 0.32, "bonds_of_the_added_Ru": "O at 1.79, O at 1.83, O at 1.91, O at 1.93, O at 2.28 Å", "other_minima": [{"uncorrected_energy_over_this_in_hse06_ev": 0.33, "unpaired_electrons": 2}, {"uncorrected_energy_over_this_in_hse06_ev": 0.5, "unpaired_electrons": 4}], "unpaired_electrons_tried_in_either_method": [0, 2, 4], "starts": {"HSE06": 3, "r²SCAN": 15}, "largest_force_ev_per_angstrom": 0.006, "relaxed_positions_of_atoms_that_moved_over_0.15_angstrom": {"O106": [2.11, 7.48, 3.58], "Ru112": [2.23, 9.31, 3.64]}}, {"charge": "0", "unpaired_electrons": 3, "carriers": "on or beside the defect", "lowest_of_the_charges_tried_at_fermi_levels": "above 2.31 eV and below 3.26 eV", "formation_energy_in_r2scan_ev": 7.08, "bonds_of_the_added_Ru": "O at 1.88, O at 1.89, O at 1.93, O at 2.12, O at 2.48 Å", "atoms_with_most_spin": [{"atom": "Ru112", "spin": 2.33}, {"atom": "O53", "spin": 0.22, "from_the_added_atom_angstrom": 1.9, "bonds": "Ru at 1.88, Hf at 2.10, Hf at 2.20 Å"}, {"atom": "O106", "spin": 0.18, "from_the_added_atom_angstrom": 1.9, "bonds": "Al at 1.77, Ru at 1.89, Hf at 2.07 Å"}], "other_minima": [{"uncorrected_energy_over_this_in_hse06_ev": 0.09, "unpaired_electrons": 1}], "unpaired_electrons_tried_in_either_method": [1, 3, 5], "starts": {"HSE06": 2, "r²SCAN": 13}, "largest_force_ev_per_angstrom": 0.007, "relaxed_positions_of_atoms_that_moved_over_0.15_angstrom": {"Al6": [3.99, 10.16, 0.74], "Al7": [1.92, 5.85, 2.58], "Al14": [9.18, 0.23, 0.93], "Al24": [6.86, 0.93, -0.05], "Hf38": [1.31, 0.52, 1.07], "Hf41": [1.79, 10.52, 6.67], "O42": [3.3, 10.51, 2.38], "O45": [0.39, 2.02, 10.21], "O46": [1.02, 11.01, 8.6], "O53": [1.17, 10.69, 4.68], "O54": [2.0, 2.23, 1.81], "O57": [2.36, 1.85, 6.23], "O58": [3.27, 5.08, 3.74], "O59": [5.39, 0.73, 0.83], "O62": [10.36, 10.09, 0.38], "O66": [0.33, 8.63, 9.82], "O75": [7.71, 10.19, 0.09], "O76": [0.44, 2.73, 7.8], "O78": [2.6, 0.62, 10.23], "O87": [10.38, 3.77, 0.29], "O89": [3.0, 8.64, 5.7], "O91": [9.01, 2.03, 8.14], "O95": [0.88, 9.41, 2.35], "O96": [8.29, 1.77, 0.53], "O106": [2.18, 7.31, 3.55], "Ru112": [1.93, 9.13, 3.94]}}, {"charge": "−1", "unpaired_electrons": 2, "carriers": "on or beside the defect", "lowest_of_the_charges_tried_at_fermi_levels": "above 3.26 eV", "formation_energy_in_r2scan_ev": 9.62, "correction_included_in_hse06_ev": -0.04, "bonds_of_the_added_Ru": "O at 1.94, O at 1.97, O at 1.97, O at 2.18, O at 2.48 Å", "atoms_with_most_spin": [{"atom": "Ru112", "spin": 1.67}, {"atom": "O53", "spin": 0.11, "from_the_added_atom_angstrom": 2.0, "bonds": "Ru at 1.97, Hf at 2.04, Hf at 2.11 Å"}], "other_minima": [{"uncorrected_energy_over_this_in_hse06_ev": 0.48, "unpaired_electrons": 0}, {"uncorrected_energy_over_this_in_hse06_ev": 0.69, "unpaired_electrons": 4}], "unpaired_electrons_tried_in_either_method": [0, 2, 4], "starts": {"HSE06": 3, "r²SCAN": 13}, "largest_force_ev_per_angstrom": 0.029, "relaxed_positions_of_atoms_that_moved_over_0.15_angstrom": {"Al6": [4.01, 10.18, 0.72], "Al7": [1.9, 5.85, 2.59], "Al14": [9.2, 0.23, 0.92], "Al24": [6.89, 0.93, -0.06], "Hf38": [1.34, 0.52, 1.09], "O42": [3.31, 10.56, 2.34], "O45": [0.41, 2.04, 10.23], "O46": [1.01, 11.01, 8.59], "O53": [1.13, 10.72, 4.7], "O54": [2.0, 2.24, 1.84], "O57": [2.35, 1.86, 6.29], "O58": [3.27, 5.06, 3.74], "O59": [5.41, 0.74, 0.81], "O62": [10.37, 10.1, 0.36], "O66": [0.34, 8.64, 9.82], "O75": [7.72, 10.19, 0.08], "O76": [0.42, 2.74, 7.8], "O78": [2.61, 0.63, 10.2], "O87": [10.38, 3.79, 0.29], "O90": [0.21, 2.64, 4.31], "O91": [9.0, 2.02, 8.16], "O95": [0.9, 9.44, 2.34], "O96": [8.31, 1.77, 0.52], "O106": [2.13, 7.25, 3.59], "O107": [1.25, 4.35, 9.43], "Ru112": [2.04, 9.16, 3.93]}}]}